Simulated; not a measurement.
{"formula": "W2NI8", "space_group": "P-1", "property": "relaxed structure and formation energy", "method": {"name": "r²SCAN+U+rVV10 (U = 3 eV on W)", "program": "dft", "known_error": "On oxides and halides with a U in our tests, it missed measured formation enthalpies by 0.03 eV per atom and volumes by 2% on average. Its competing phases and elements may have used any of our builds. Put on one zero, their energies agreed within 0.13 meV per atom in nine of ten, but about one magnetic run in fifty ended in another state."}, "notes": ["A learned potential took the relaxation's first steps, and DFT finished it. No distortion of lower symmetry was looked for, except any that an order of spins or orbitals brings, so the crystal may be unstable against one.", "The values with spin–orbit coupling rest on a further run, with no atom moved and the spins started along c. All the others leave it out.", "The hull is built from a list of measured and predicted phases of these elements, in the same method. Most of those were relaxed by a learned potential and then loosely by DFT, which in a few left the potential's cell as it was.", "The energies of the metals with a U, and of O₂, F₂ and Cl₂, each have a shift that is fitted to measured formation enthalpies.", "The states at the Fermi level are averaged over about 0.1 eV.", "A label such as I1 counts that element's sites, in the structure's order.", "The formation energy is relative to W's fitted energy, N₂ molecules and solid I₂.", "Our list of phases has no other structure of this formula, so none was compared.", "The formation energy isn't corrected for spin–orbit coupling.", "The magnetic orders were compared without spin–orbit coupling, which is strong on W, and can change which is lowest.", "r²SCAN+U+rVV10 can choose the wrong magnetic order, or give one to a crystal that really has none."], "caution": "Some of these results are doubtful; see the notes after them.", "values": {"formation_energy_eV_per_atom": -0.08, "energy_above_hull_meV_per_atom": 105, "band_gap_eV": 0.0, "states_at_fermi_level_per_eV_per_atom": 0.24, "unenhanced_sommerfeld_coefficient_mJ_per_K2_per_mol_of_atoms": 0.56, "density_g_per_cm3": 6.14, "volume_Å3_per_atom": 34.33, "magnetic_order": "ferromagnetic", "kind_of_order_is_decided_in_this_method": true, "net_moment_μB_per_formula_unit": 1.0, "band_gap_with_spin_orbit_eV": 0.0, "states_at_fermi_level_with_spin_orbit_per_eV_per_atom": 0.28, "dimensions_of_bonding": 1, "is_polar": false, "nearest_neighbours_Å": {"W–N": 1.83, "W–I": 2.7}, "neighbours": {"W": "1 N at 1.83 Å and 5 I at 2.70 to 2.99 Å [WNI₅ octahedron, uneven bonds, angles 85 to 96°]", "N": "2 W at 1.83 Å (180° apart)", "I1": "2 W at 2.84 and 2.99 Å (95° apart)", "I2": "1 W at 2.70 Å", "I3": "1 W at 2.72 Å", "I4": "1 W at 2.72 Å"}, "shortest_distances_of_other_pairs_Å": {"W–W": 3.66}, "lowest_mixture_of_other_formulas": [{"formula": "WI3", "space_group": "P3_112", "share_of_atoms": 0.727, "formation_energy_eV_per_atom": -0.254, "structure_is_by_analogy": true}, {"formula": "I2", "share_of_atoms": 0.182}, {"formula": "N2", "share_of_atoms": 0.091}], "energy_above_that_mixture_meV_per_atom": 105}, "structure": {"cell": {"a": 7.166, "b": 7.249, "c": 7.405, "alpha": 90.71, "beta": 97.7, "gamma": 97.56}, "sites": [["W", "2i", 0.041, 0.9119, 0.7777], ["N", "1a", 0, 0, 0], ["I", "2i", 0.1137, 0.7919, 0.409], ["I", "2i", 0.2009, 0.6142, 0.9044], ["I", "2i", 0.308, 0.2923, 0.2965], ["I", "2i", 0.3858, 0.1236, 0.8004]], "relaxed_in": "r²SCAN+U+rVV10 (U = 3 eV on W)", "before_relaxation": {"source": "a guess, made by putting other elements into another crystal's structure, and relaxing or resizing it with learned potentials", "space_group": "P-1", "cell": {"a": 7.337, "b": 7.43, "c": 7.531, "alpha": 92.36, "beta": 95.59, "gamma": 95.22}, "sites": [["W", "2i", 0.0471, 0.9166, 0.7817], ["N", "1a", 0, 0, 0], ["I", "2i", 0.114, 0.7977, 0.3921], ["I", "2i", 0.2087, 0.6306, 0.8836], ["I", "2i", 0.2805, 0.2737, 0.2876], ["I", "2i", 0.366, 0.1192, 0.7896]]}}, "notes_on_the_results": {"notes": ["Through its 1 N and 5 I, W shares an edge with 1 W, and a corner with 1 W (W–N–W 180°).", "The strongest bonds, judged by their lengths, form chains, and the shortest contact between those is I–I at 3.60 Å.", "Occupations of the d shells' natural orbitals, out of 1 for each spin, with U = 3 eV on W: W, majority 0.83, 0.77, 0.57, 0.49, 0.45 and minority 0.42, 0.40, 0.23, 0.19, 0.16.", "The electrons with a U may settle in several states, and this is the lowest that a search found in this cell.", "It has no gap, as the valence and conduction bands overlap, by at least 0.37 eV.", "A U works against bonds between atoms of Mo or W, and favours moments in their place. In our tests the U stretched the Mo–Mo pairs of four halides 0.6 to 0.7 Å beyond their measured lengths, which r²SCAN alone missed by 0.2 to 0.3. It stretched two other crystals' by 0.2, and left several as they were. In this crystal, atoms of Mo or W have moments, and their polyhedra share edges or faces. Not all such neighbours really bond. But if these do, their moments, their couplings and the gap may be false, and a form with shorter bonds may be more stable.", "With spin–orbit coupling it has no gap, as the valence and conduction bands, of both spins together, overlap by at least 0.40 eV. Without it there is none, as they overlap by at least 0.37 eV. The two overlaps come from different k-points, so a change in them needn't all be the coupling's.", "The crystal comes out as a metal with its U, which suits insulators: a U favours moments, and an order of charges or orbitals that would open a gap can be missed."]}, "run_times": {"relaxation_and_ground_state": ["The learned potential PET-MAD, first guess at the structure, which DFT may not use (11 atoms): 12 s on 4 vCPUs (AMD EPYC).", "r²SCAN+U+rVV10 single point, 27 runs: from 7 s (11 atoms, 3×3×3 k-mesh, spin-polarised) to 67 s (44 atoms, 24 k-points, spin-polarised, light settings) on 16 vCPUs, summing to 11 min.", "r²SCAN+U+rVV10 single point, 3 runs (11 atoms, 16 k-points, spin-polarised, light settings): 16 to 51 s each on 4 vCPUs, summing to 1.7 min.", "r²SCAN+U+rVV10 search for the lowest filling of the orbitals, 2 runs (11 atoms, 8 k-points, spin-polarised, light settings): 88 s to 4.8 min each on 4 vCPUs (Intel Xeon).", "r²SCAN+U+rVV10 relaxation, 7 runs (spin-polarised): from 56 s (11 atoms, 48 k-points, 13 steps) to 5.5 min (44 atoms, 36 k-points, 13 steps) on 16 vCPUs (AMD EPYC), summing to 17 min.", "r²SCAN+U+rVV10 single point with band energies, 4 runs (11 atoms, 280 k-points, spin-polarised): from 53 s (bands at 29 k-points) to 79 s (bands at 45 k-points) on 16 vCPUs, summing to 4.3 min.", "r²SCAN+U+rVV10 single point with density of states (11 atoms, 54 k-points, 432-point k-mesh for the density of states, spin-polarised): 17 s on 16 vCPUs (AMD EPYC).", "r²SCAN+U+rVV10+SOC single point with density of states (11 atoms, 54 k-points, 432-point k-mesh for the density of states): 2.7 min on 16 vCPUs (Intel Xeon).", "r²SCAN+U+rVV10+SOC single point with band energies (11 atoms, 54 k-points, bands at 20 k-points): 48 s on 16 vCPUs (AMD EPYC).", "Together these used 10 vCPU-hours."]}}